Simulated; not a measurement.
{"formula": "Ni2RhInB", "space_group": "P4/mmm", "property": "relaxed structure and formation energy", "method": {"name": "r²SCAN", "program": "dft", "known_error": "On alloys and other crystals with few anions or none in our tests, it missed measured formation enthalpies by 0.05 eV per atom and volumes by 1.5% on average. Its competing phases and elements may have used any of our builds. Put on one zero, their energies agreed within 0.13 meV per atom in nine of ten, but about one magnetic run in fifty ended in another state."}, "notes": ["A learned potential took the relaxation's first steps, and DFT finished it. No distortion of lower symmetry was looked for, except any that an order of spins or orbitals brings, so the crystal may be unstable against one.", "The hull is built from a list of measured and predicted phases of these elements, in the same method. Most of those were relaxed by a learned potential and then loosely by DFT, which in a few left the potential's cell as it was.", "In our tests the cohesive energies of 22 transition metals missed by 0.4 eV per atom on average, and a compound carries its elements' errors in proportion.", "The states at the Fermi level are averaged over about 0.1 eV.", "Our list of phases has no other structure of this formula, so none was compared."], "structure": {"cell": {"a": 3.916, "c": 4.053}, "sites": [["Ni", "2e", 0, 0.5, 0.5], ["Rh", "1a", 0, 0, 0], ["In", "1c", 0.5, 0.5, 0], ["B", "1b", 0, 0, 0.5]], "relaxed_in": "r²SCAN", "before_relaxation": {"source": "a calculated one from the Alexandria database", "space_group": "P4/mmm", "cell": {"a": 3.956, "c": 4.1}, "sites": [["Ni", "2e", 0, 0.5, 0.5], ["Rh", "1a", 0, 0, 0], ["In", "1c", 0.5, 0.5, 0], ["B", "1b", 0, 0, 0.5]]}}, "values": {"formation_energy_eV_per_atom": -0.288, "energy_above_hull_meV_per_atom": 91, "cohesive_energy_eV_per_atom": 4.96, "band_gap_eV": 0.0, "states_at_fermi_level_per_eV_per_atom": 0.62, "unenhanced_sommerfeld_coefficient_mJ_per_K2_per_mol_of_atoms": 1.45, "density_g_per_cm3": 9.24, "volume_Å3_per_atom": 12.43, "magnetic_order": "none", "dimensions_of_bonding": 3, "is_polar": false, "nearest_neighbours_Å": {"Ni–B": 1.96, "Rh–B": 2.03, "Rh–In": 2.77}, "neighbours": {"Ni": "2 B at 1.96 Å (180° apart), 4 Ni at 2.77 Å, 4 Rh at 2.82 Å and 4 In at 2.82 Å", "Rh": "2 B at 2.03 Å (180° apart), 4 In at 2.77 Å and 8 Ni at 2.82 Å", "In": "4 Rh at 2.77 Å and 8 Ni at 2.82 Å [cuboctahedron]", "B": "4 Ni at 1.96 Å and 2 Rh at 2.03 Å [BNi₄Rh₂ octahedron]"}, "shortest_distances_of_other_pairs_Å": {"Rh–Rh": 3.92, "In–In": 3.92}, "lowest_mixture_of_other_formulas": [{"formula": "Ni2B", "space_group": "I4/mcm", "share_of_atoms": 0.6, "formation_energy_eV_per_atom": -0.288, "structure_is_from": "the Materials Project"}, {"formula": "RhIn", "space_group": "Pm-3m", "share_of_atoms": 0.4, "formation_energy_eV_per_atom": -0.515, "structure_is_from": "the Materials Project"}], "energy_above_that_mixture_meV_per_atom": 91}, "notes_on_the_results": {"notes": ["The formation energy is relative to ferromagnetic fcc Ni, fcc Rh, tetragonal In and α-rhombohedral B.", "No lower state came from starting with parallel or opposed spins."]}, "run_times": {"relaxation_and_ground_state": ["The learned potential PET-OMat, first guess at the structure, which DFT may not use (5 atoms): 9 s on 4 vCPUs (AMD EPYC).", "r²SCAN single point, 13 runs: from 5 s (5 atoms, 490 k-points, light settings) to 23 s (10 atoms, 250 k-points, spin-polarised, light settings) on 4 vCPUs (AMD EPYC), summing to 2.4 min.", "r²SCAN relaxation (5 atoms, 588 k-points, 5 steps): 10 s on 4 vCPUs (AMD EPYC).", "r²SCAN single point with band energies (5 atoms, 686 k-points, bands at 307 k-points): 15 s on 4 vCPUs (AMD EPYC).", "Together these used 12 vCPU-minutes."]}}